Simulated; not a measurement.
{"formula": "Si3N4", "space_group": "P6_3/m", "property": "core-level shift in X-ray photoemission", "of": {"line": "Si 2p", "reference": "silicon, in space group 227"}, "method": {"name": "r²SCAN without spin–orbit coupling, with a core electron taken out of one atom in a supercell of 126 atoms, and the valence electrons relaxed (ΔSCF). Our own script subtracts the reference crystal's result", "program": "VASP 6.6.1, with our DFT code and pydefect 0.10.1 for a charged supercell's images", "known_error": "In our tests on 31 lines of mostly covalent crystals with a gap and no oxygen or halogen, it missed the measured shifts by 0.3 eV on average, usually too high, and by about 0.9 in diamond, AlN and ZnS, while in ionic oxides most shifts were about 1 eV too high."}, "notes": ["The hole leaves the supercell charged. The screening part includes a correction of +0.45 eV for its periodic images, with the electrons' permittivity of 4.0 to 4.1 that our DFT code gives in r²SCAN.", "Counted from the valence band's top, as the known error's measurements of such crystals are too, a shift tells as much of that top as of the atom's charge. Counted from the Fermi level, as most spectra are, the line would lie higher by up to that top's real distance from the conduction band. The top is r²SCAN's, whose error differs between kinds of state, so a small shift between two crystals with unlike tops may be the functional's.", "The reference is counted from its valence band's top, so the shift is higher than it would be from its Fermi level, by up to its gap. The reference's hole is corrected for its periodic images, and that is subtracted with it.", "A positive shift is a higher binding energy than the reference's. The initial-state part is from the level's depth in the ground state, and the screening part is positive where the hole is screened less well than in the reference. Satellites, vibrations and surfaces are left out.", "The level's depth is from the crystal's own cell, and the screening part from two runs of the supercell with the same settings, with the hole and without. There the hole's atom is a species of its own, and the others may have softer PAW files.", "The reference was calculated at its measured structure.", "The remaining notes are on the crystal's structure and ground state.", "The gap in r²SCAN is typically 20 to 30% too narrow, by our tests."], "values": {"binding_energy_from_the_valence_band_top_eV": 100.44, "binding_energy_shift_eV": 1.65, "initial_state_part_eV": 0.05, "screening_part_eV": 1.6, "counted_from": "the valence band's top", "reference_counted_from": "the valence band's top"}, "structure": {"cell": {"a": 7.606, "c": 2.906}, "sites": [["Si", "6h", 0.1755, 0.4061, 0.25], ["N", "2c", "1/3", "2/3", 0.25], ["N", "6h", 0.3303, 0.2991, 0.25]], "relaxed_in": "r²SCAN", "starting_structure": "a measured one from the Crystallography Open Database"}, "ground_state": {"method": "r²SCAN", "program": "our DFT code", "energy_above_hull_meV_per_atom": 0, "magnetic_order": "none"}, "run_times": {"this_property": ["Our DFT code, r²SCAN DFPT permittivity and Born charges with their ground state (14 atoms, 72 k-points, 72-point k-mesh for the density and further k-points of its own for the field's response): 10 s on 16 vCPUs (AMD EPYC).", "Our DFT code, r²SCAN DFPT permittivity and Born charges with their ground state (2 atoms, 9×9×9 k-mesh, 9×9×9 k-mesh for the density and further k-points of its own for the field's response): 3 s on 4 vCPUs (AMD EPYC).", "pydefect, image-charge correction, 2 runs: 2 s each on 4 vCPUs (AMD EPYC).", "Its runs, timed or not, include those on its reference."]}}